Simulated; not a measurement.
{"formula": "CaBi2O4", "space_group": "C2/c", "property": "infrared spectrum", "method": {"name": "r²SCAN, from the harmonic vibrations at Γ and the Born charges", "program": "dft", "known_error": "In our tests of r²SCAN on 200 measured infrared and Raman lines of 41 crystals, half of the frequencies were within 1.6% and nine in ten within 7%, soft ones worst, but no intensity was compared with a measurement."}, "notes": ["By symmetry, the optical modes are 42Ag + 42Bg, seen in Raman spectra alone; and 41Au + 40Bu, seen in infrared spectra alone.", "Only a few kinds of bond are examined in naming a mode's motion, so it may also stretch others.", "The lines are at their harmonic, transverse frequencies. Stability away from Γ wasn't calculated. Intensities are areas, averaged over directions and for a mole of the formula as it's written. A relative one has the largest as 100, and is null where symmetry forbids the line. Brackets give the direction of the field that is absorbed. Only the main shares of the kinetic energy are given.", "The values leave out spin–orbit coupling.", "The remaining notes are on the crystal's structure and ground state.", "With spin–orbit coupling a gap in r²SCAN is usually too narrow, so it needn't be nearer the real one than the gap without."], "caution": "Some of these results are doubtful; see the notes after them.", "structure": {"cell": {"a": 16.814, "b": 11.64, "c": 12.342, "beta": 125.02}, "sites": [["Ca", "8f", 0.0469, 0.1007, 0.4188], ["Ca", "8f", 0.2066, 0.2129, 0.3365], ["Bi", "8f", 0.0624, 0.4065, 0.4395], ["Bi", "8f", 0.0844, 0.26, 0.9888], ["Bi", "8f", 0.1472, 0.0976, 0.7683], ["Bi", "8f", 0.1911, 0.4618, 0.7844], ["O", "8f", 0.004, 0.1069, 0.9242], ["O", "8f", 0.0597, 0.3657, 0.6054], ["O", "8f", 0.0644, 0.2834, 0.1392], ["O", "8f", 0.1019, 0.062, 0.2844], ["O", "8f", 0.1452, 0.2722, 0.4532], ["O", "8f", 0.1873, 0.0826, 0.6356], ["O", "8f", 0.2002, 0.4899, 0.6216], ["O", "8f", 0.2239, 0.1844, 0.1595]], "relaxed_in": "r²SCAN", "starting_structure": "a calculated one from the Materials Project"}, "values": {"infrared_active_lines": 81, "strongest_line_cm-1": 287, "its_intensity_km_per_mol": 546, "total_intensity_km_per_mol": 5553, "highest_polar_longitudinal_frequency_cm-1": 661, "lines": [{"frequency_cm-1": 32, "symmetry": "Bg", "relative_intensity": null, "raman_active": true, "kinetic_energy": "Bi 88%"}, {"frequency_cm-1": 35, "symmetry": "Ag", "relative_intensity": null, "raman_active": true, "kinetic_energy": "Bi 88%"}, {"frequency_cm-1": 43, "symmetry": "Bu (⊥ b)", "relative_intensity": 0, "raman_active": false, "kinetic_energy": "Bi 88%"}, {"frequency_cm-1": 44, "symmetry": "Au (∥ b)", "relative_intensity": 0, "raman_active": false, "kinetic_energy": "Bi 89%"}, {"frequency_cm-1": 50, "symmetry": "Bg", "relative_intensity": null, "raman_active": true, "kinetic_energy": "Bi 84%"}, {"frequency_cm-1": 50, "symmetry": "Au (∥ b)", "relative_intensity": 3, "raman_active": false, "kinetic_energy": "Bi 89%"}, {"frequency_cm-1": 52, "symmetry": "Ag", "relative_intensity": null, "raman_active": true, "kinetic_energy": "Bi 89%"}, {"frequency_cm-1": 54, "symmetry": "Au (∥ b)", "relative_intensity": 0, "raman_active": false, "kinetic_energy": "Bi 86%"}, {"frequency_cm-1": 55, "symmetry": "Ag", "relative_intensity": null, "raman_active": true, "kinetic_energy": "Bi 86%"}, {"frequency_cm-1": 57, "symmetry": "Bu (⊥ b)", "relative_intensity": 4, "raman_active": false, "kinetic_energy": "Bi 82%"}, {"frequency_cm-1": 61, "symmetry": "Ag", "relative_intensity": null, "raman_active": true, "kinetic_energy": "Bi 92%"}, {"frequency_cm-1": 63, "symmetry": "Bg", "relative_intensity": null, "raman_active": true, "kinetic_energy": "Bi 91%"}, {"frequency_cm-1": 65, "symmetry": "Bu (⊥ b)", "relative_intensity": 0, "raman_active": false, "kinetic_energy": "Bi 85%"}, {"frequency_cm-1": 66, "symmetry": "Bg", "relative_intensity": null, "raman_active": true, "kinetic_energy": "Bi 88%"}, {"frequency_cm-1": 68, "symmetry": "Ag", "relative_intensity": null, "raman_active": true, "kinetic_energy": "Bi 81%, O 18%"}, {"frequency_cm-1": 69, "symmetry": "Bg", "relative_intensity": null, "raman_active": true, "kinetic_energy": "Bi 87%"}, {"frequency_cm-1": 69, "symmetry": "Bu (⊥ b)", "relative_intensity": 0, "raman_active": false, "kinetic_energy": "Bi 83%"}, {"frequency_cm-1": 71, "symmetry": "Au (∥ b)", "relative_intensity": 0, "raman_active": false, "kinetic_energy": "Bi 86%"}, {"frequency_cm-1": 73, "symmetry": "Ag", "relative_intensity": null, "raman_active": true, "kinetic_energy": "Bi 78%"}, {"frequency_cm-1": 78, "symmetry": "Bg", "relative_intensity": null, "raman_active": true, "kinetic_energy": "Bi 72%, O 20%"}, {"frequency_cm-1": 79, "symmetry": "Au (∥ b)", "relative_intensity": 0, "raman_active": false, "kinetic_energy": "Bi 83%"}, {"frequency_cm-1": 80, "symmetry": "Bu (⊥ b)", "relative_intensity": 0, "raman_active": false, "kinetic_energy": "Bi 78%"}, {"frequency_cm-1": 81, "symmetry": "Bg", "relative_intensity": null, "raman_active": true, "kinetic_energy": "Bi 81%"}, {"frequency_cm-1": 81, "symmetry": "Au (∥ b)", "relative_intensity": 0, "raman_active": false, "kinetic_energy": "Bi 79%"}, {"frequency_cm-1": 83, "symmetry": "Ag", "relative_intensity": null, "raman_active": true, "kinetic_energy": "Bi 79%, O 18%"}, {"frequency_cm-1": 87, "symmetry": "Bg", "relative_intensity": null, "raman_active": true, "kinetic_energy": "Bi 75%, O 16%"}, {"frequency_cm-1": 87, "symmetry": "Bu (⊥ b)", "relative_intensity": 0, "raman_active": false, "kinetic_energy": "Bi 90%"}, {"frequency_cm-1": 88, "symmetry": "Au (∥ b)", "relative_intensity": 2, "raman_active": false, "kinetic_energy": "Bi 84%"}, {"frequency_cm-1": 93, "symmetry": "Ag", "relative_intensity": null, "raman_active": true, "kinetic_energy": "Bi 74%, O 20%"}, {"frequency_cm-1": 95, "symmetry": "Bu (⊥ b)", "relative_intensity": 0, "raman_active": false, "kinetic_energy": "Bi 76%, O 16%"}, {"frequency_cm-1": 96, "symmetry": "Ag", "relative_intensity": null, "raman_active": true, "kinetic_energy": "Bi 83%"}, {"frequency_cm-1": 98, "symmetry": "Au (∥ b)", "relative_intensity": 0, "raman_active": false, "kinetic_energy": "Bi 86%"}, {"frequency_cm-1": 98, "symmetry": "Bg", "relative_intensity": null, "raman_active": true, "kinetic_energy": "Bi 79%"}, {"frequency_cm-1": 108, "symmetry": "Bu (⊥ b)", "relative_intensity": 2, "raman_active": false, "kinetic_energy": "Bi 77%"}, {"frequency_cm-1": 108, "symmetry": "Bg", "relative_intensity": null, "raman_active": true, "kinetic_energy": "Bi 84%"}, {"frequency_cm-1": 114, "symmetry": "Ag", "relative_intensity": null, "raman_active": true, "kinetic_energy": "Bi 92%"}, {"frequency_cm-1": 116, "symmetry": "Au (∥ b)", "relative_intensity": 0, "raman_active": false, "kinetic_energy": "Bi 84%"}, {"frequency_cm-1": 116, "symmetry": "Bg", "relative_intensity": null, "raman_active": true, "kinetic_energy": "Bi 58%, O 40%"}, {"frequency_cm-1": 120, "symmetry": "Bu (⊥ b)", "relative_intensity": 2, "raman_active": false, "kinetic_energy": "Ca 40%, Bi 34%, O 26%"}, {"frequency_cm-1": 122, "symmetry": "Au (∥ b)", "relative_intensity": 8, "raman_active": false, "kinetic_energy": "Bi 65%, O 23%"}, {"frequency_cm-1": 123, "symmetry": "Ag", "relative_intensity": null, "raman_active": true, "kinetic_energy": "Bi 63%, O 29%"}, {"frequency_cm-1": 125, "symmetry": "Ag", "relative_intensity": null, "raman_active": true, "kinetic_energy": "Bi 63%, O 32%"}, {"frequency_cm-1": 130, "symmetry": "Bu (⊥ b)", "relative_intensity": 4, "raman_active": false, "kinetic_energy": "Bi 77%, O 17%"}, {"frequency_cm-1": 132, "symmetry": "Bg", "relative_intensity": null, "raman_active": true, "kinetic_energy": "Bi 78%"}, {"frequency_cm-1": 133, "symmetry": "Bu (⊥ b)", "relative_intensity": 12, "raman_active": false, "kinetic_energy": "Bi 51%, O 39%"}, {"frequency_cm-1": 134, "symmetry": "Au (∥ b)", "relative_intensity": 3, "raman_active": false, "kinetic_energy": "Bi 71%, O 22%"}, {"frequency_cm-1": 141, "symmetry": "Bg", "relative_intensity": null, "raman_active": true, "kinetic_energy": "O 63%, Bi 19%, Ca 17%"}, {"frequency_cm-1": 143, "symmetry": "Au (∥ b)", "relative_intensity": 5, "raman_active": false, "kinetic_energy": "O 41%, Ca 37%, Bi 22%"}, {"frequency_cm-1": 143, "symmetry": "Ag", "relative_intensity": null, "raman_active": true, "kinetic_energy": "O 49%, Bi 30%, Ca 22%"}, {"frequency_cm-1": 148, "symmetry": "Bg", "relative_intensity": null, "raman_active": true, "kinetic_energy": "Bi 58%, Ca 24%, O 17%"}, {"frequency_cm-1": 148, "symmetry": "Bu (⊥ b)", "relative_intensity": 0, "raman_active": false, "kinetic_energy": "Bi 44%, O 33%, Ca 23%"}, {"frequency_cm-1": 148, "symmetry": "Au (∥ b)", "relative_intensity": 8, "raman_active": false, "kinetic_energy": "O 71%, Bi 24%"}, {"frequency_cm-1": 153, "symmetry": "Ag", "relative_intensity": null, "raman_active": true, "kinetic_energy": "Bi 54%, Ca 27%, O 19%"}, {"frequency_cm-1": 154, "symmetry": "Au (∥ b)", "relative_intensity": 6, "raman_active": false, "kinetic_energy": "O 62%, Ca 24%"}, {"frequency_cm-1": 157, "symmetry": "Bu (⊥ b)", "relative_intensity": 2, "raman_active": false, "kinetic_energy": "O 49%, Ca 43%"}, {"frequency_cm-1": 157, "symmetry": "Bg", "relative_intensity": null, "raman_active": true, "kinetic_energy": "O 51%, Ca 26%, Bi 23%"}, {"frequency_cm-1": 157, "symmetry": "Ag", "relative_intensity": null, "raman_active": true, "kinetic_energy": "O 57%, Ca 27%, Bi 16%"}, {"frequency_cm-1": 161, "symmetry": "Bg", "relative_intensity": null, "raman_active": true, "kinetic_energy": "O 44%, Ca 41%"}, {"frequency_cm-1": 165, "symmetry": "Au (∥ b)", "relative_intensity": 6, "raman_active": false, "kinetic_energy": "O 37%, Ca 37%, Bi 26%"}, {"frequency_cm-1": 172, "symmetry": "Bu (⊥ b)", "relative_intensity": 7, "raman_active": false, "kinetic_energy": "O 52%, Ca 32%, Bi 17%"}, {"frequency_cm-1": 174, "symmetry": "Bg", "relative_intensity": null, "raman_active": true, "kinetic_energy": "Ca 65%, O 21%"}, {"frequency_cm-1": 175, "symmetry": "Au (∥ b)", "relative_intensity": 7, "raman_active": false, "kinetic_energy": "O 54%, Ca 39%"}, {"frequency_cm-1": 176, "symmetry": "Ag", "relative_intensity": null, "raman_active": true, "kinetic_energy": "Ca 43%, O 43%"}, {"frequency_cm-1": 179, "symmetry": "Bu (⊥ b)", "relative_intensity": 1, "raman_active": false, "kinetic_energy": "O 53%, Ca 29%, Bi 18%"}, {"frequency_cm-1": 182, "symmetry": "Ag", "relative_intensity": null, "raman_active": true, "kinetic_energy": "Ca 47%, O 39%"}, {"frequency_cm-1": 183, "symmetry": "Bu (⊥ b)", "relative_intensity": 0, "raman_active": false, "kinetic_energy": "O 66%, Ca 20%"}, {"frequency_cm-1": 189, "symmetry": "Au (∥ b)", "relative_intensity": 4, "raman_active": false, "kinetic_energy": "Ca 63%, O 30%"}, {"frequency_cm-1": 194, "symmetry": "Ag", "relative_intensity": null, "raman_active": true, "kinetic_energy": "O 47%, Ca 46%"}, {"frequency_cm-1": 196, "symmetry": "Bg", "relative_intensity": null, "raman_active": true, "kinetic_energy": "O 48%, Ca 43%"}, {"frequency_cm-1": 205, "symmetry": "Bu (⊥ b)", "relative_intensity": 15, "raman_active": false, "kinetic_energy": "Ca 47%, O 41%"}, {"frequency_cm-1": 206, "symmetry": "Ag", "relative_intensity": null, "raman_active": true, "kinetic_energy": "Ca 58%, O 37%"}, {"frequency_cm-1": 208, "symmetry": "Au (∥ b)", "relative_intensity": 3, "raman_active": false, "kinetic_energy": "Ca 49%, O 40%"}, {"frequency_cm-1": 211, "symmetry": "Bg", "relative_intensity": null, "raman_active": true, "kinetic_energy": "Ca 50%, O 41%"}, {"frequency_cm-1": 217, "symmetry": "Bu (⊥ b)", "relative_intensity": 10, "raman_active": false, "kinetic_energy": "Ca 66%, O 21%"}, {"frequency_cm-1": 224, "symmetry": "Bg", "relative_intensity": null, "raman_active": true, "kinetic_energy": "O 54%, Ca 40%"}, {"frequency_cm-1": 224, "symmetry": "Au (∥ b)", "relative_intensity": 2, "raman_active": false, "kinetic_energy": "Ca 64%, O 23%"}, {"frequency_cm-1": 229, "symmetry": "Bu (⊥ b)", "relative_intensity": 65, "raman_active": false, "kinetic_energy": "O 76%, Ca 20%"}, {"frequency_cm-1": 229, "symmetry": "Ag", "relative_intensity": null, "raman_active": true, "kinetic_energy": "O 56%, Ca 41%"}, {"frequency_cm-1": 233, "symmetry": "Bg", "relative_intensity": null, "raman_active": true, "kinetic_energy": "O 71%, Ca 29%"}, {"frequency_cm-1": 238, "symmetry": "Au (∥ b)", "relative_intensity": 12, "raman_active": false, "kinetic_energy": "O 81%, Ca 16%"}, {"frequency_cm-1": 240, "symmetry": "Bu (⊥ b)", "relative_intensity": 26, "raman_active": false, "kinetic_energy": "Ca 49%, O 34%, Bi 17%"}, {"frequency_cm-1": 242, "symmetry": "Ag", "relative_intensity": null, "raman_active": true, "kinetic_energy": "O 48%, Ca 44%"}, {"frequency_cm-1": 243, "symmetry": "Bg", "relative_intensity": null, "raman_active": true, "kinetic_energy": "Ca 49%, O 45%"}, {"frequency_cm-1": 253, "symmetry": "Bu (⊥ b)", "relative_intensity": 6, "raman_active": false, "kinetic_energy": "O 54%, Ca 40%"}, {"frequency_cm-1": 254, "symmetry": "Au (∥ b)", "relative_intensity": 7, "raman_active": false, "kinetic_energy": "O 51%, Ca 39%"}, {"frequency_cm-1": 267, "symmetry": "Au (∥ b)", "relative_intensity": 1, "raman_active": false, "kinetic_energy": "Ca 76%, O 16%"}, {"frequency_cm-1": 268, "symmetry": "Bg", "relative_intensity": null, "raman_active": true, "kinetic_energy": "O 63%, Ca 32%"}, {"frequency_cm-1": 269, "symmetry": "Ag", "relative_intensity": null, "raman_active": true, "kinetic_energy": "O 74%, Ca 22%"}, {"frequency_cm-1": 275, "symmetry": "Ag", "relative_intensity": null, "raman_active": true, "kinetic_energy": "O 62%, Ca 27%"}, {"frequency_cm-1": 277, "symmetry": "Bu (⊥ b)", "relative_intensity": 65, "raman_active": false, "kinetic_energy": "O 84%"}, {"frequency_cm-1": 278, "symmetry": "Ag", "relative_intensity": null, "raman_active": true, "kinetic_energy": "O 50%, Ca 44%"}, {"frequency_cm-1": 278, "symmetry": "Au (∥ b)", "relative_intensity": 30, "raman_active": false, "kinetic_energy": "O 78%, Ca 17%"}, {"frequency_cm-1": 278, "symmetry": "Bg", "relative_intensity": null, "raman_active": true, "kinetic_energy": "O 72%, Ca 23%"}, {"frequency_cm-1": 285, "symmetry": "Au (∥ b)", "relative_intensity": 41, "raman_active": false, "kinetic_energy": "O 90%"}, {"frequency_cm-1": 287, "symmetry": "Bu (⊥ b)", "relative_intensity": 100, "raman_active": false, "kinetic_energy": "O 70%, Ca 24%"}, {"frequency_cm-1": 290, "symmetry": "Bg", "relative_intensity": null, "raman_active": true, "kinetic_energy": "O 56%, Ca 41%"}, {"frequency_cm-1": 291, "symmetry": "Bu (⊥ b)", "relative_intensity": 14, "raman_active": false, "kinetic_energy": "O 77%, Ca 19%"}, {"frequency_cm-1": 295, "symmetry": "Au (∥ b)", "relative_intensity": 9, "raman_active": false, "kinetic_energy": "O 86%"}, {"frequency_cm-1": 296, "symmetry": "Ag", "relative_intensity": null, "raman_active": true, "kinetic_energy": "O 90%"}, {"frequency_cm-1": 299, "symmetry": "Ag", "relative_intensity": null, "raman_active": true, "kinetic_energy": "Ca 51%, O 43%"}, {"frequency_cm-1": 299, "symmetry": "Bg", "relative_intensity": null, "raman_active": true, "kinetic_energy": "O 87%"}, {"frequency_cm-1": 305, "symmetry": "Ag", "relative_intensity": null, "raman_active": true, "kinetic_energy": "O 85%"}, {"frequency_cm-1": 312, "symmetry": "Bg", "relative_intensity": null, "raman_active": true, "kinetic_energy": "O 86%"}, {"frequency_cm-1": 317, "symmetry": "Au (∥ b)", "relative_intensity": 4, "raman_active": false, "kinetic_energy": "O 80%, Ca 15%"}, {"frequency_cm-1": 319, "symmetry": "Bu (⊥ b)", "relative_intensity": 54, "raman_active": false, "kinetic_energy": "O 89%"}, {"frequency_cm-1": 327, "symmetry": "Au (∥ b)", "relative_intensity": 8, "raman_active": false, "kinetic_energy": "O 83%"}, {"frequency_cm-1": 330, "symmetry": "Ag", "relative_intensity": null, "raman_active": true, "kinetic_energy": "O 88%"}, {"frequency_cm-1": 335, "symmetry": "Bg", "relative_intensity": null, "raman_active": true, "kinetic_energy": "O 92%"}, {"frequency_cm-1": 337, "symmetry": "Bu (⊥ b)", "relative_intensity": 6, "raman_active": false, "kinetic_energy": "O 89%"}, {"frequency_cm-1": 338, "symmetry": "Ag", "relative_intensity": null, "raman_active": true, "kinetic_energy": "O 89%"}, {"frequency_cm-1": 343, "symmetry": "Bu (⊥ b)", "relative_intensity": 9, "raman_active": false, "kinetic_energy": "O 82%, Ca 16%"}, {"frequency_cm-1": 348, "symmetry": "Au (∥ b)", "relative_intensity": 20, "raman_active": false, "kinetic_energy": "O 95%"}, {"frequency_cm-1": 358, "symmetry": "Bg", "relative_intensity": null, "raman_active": true, "kinetic_energy": "O 89%"}, {"frequency_cm-1": 359, "symmetry": "Au (∥ b)", "relative_intensity": 17, "raman_active": false, "kinetic_energy": "O 86%"}, {"frequency_cm-1": 366, "symmetry": "Ag", "relative_intensity": null, "raman_active": true, "kinetic_energy": "O 94%", "motion": "stretches Bi–O"}, {"frequency_cm-1": 372, "symmetry": "Bg", "relative_intensity": null, "raman_active": true, "kinetic_energy": "O 90%"}, {"frequency_cm-1": 374, "symmetry": "Bu (⊥ b)", "relative_intensity": 34, "raman_active": false, "kinetic_energy": "O 87%"}, {"frequency_cm-1": 375, "symmetry": "Bu (⊥ b)", "relative_intensity": 7, "raman_active": false, "kinetic_energy": "O 93%"}, {"frequency_cm-1": 388, "symmetry": "Ag", "relative_intensity": null, "raman_active": true, "kinetic_energy": "O 95%", "motion": "stretches Bi–O"}, {"frequency_cm-1": 397, "symmetry": "Bg", "relative_intensity": null, "raman_active": true, "kinetic_energy": "O 91%"}, {"frequency_cm-1": 408, "symmetry": "Bu (⊥ b)", "relative_intensity": 0, "raman_active": false, "kinetic_energy": "O 94%", "motion": "stretches Bi–O"}, {"frequency_cm-1": 411, "symmetry": "Bg", "relative_intensity": null, "raman_active": true, "kinetic_energy": "O 94%", "motion": "stretches Bi–O"}, {"frequency_cm-1": 414, "symmetry": "Au (∥ b)", "relative_intensity": 11, "raman_active": false, "kinetic_energy": "O 96%", "motion": "stretches Bi–O"}, {"frequency_cm-1": 415, "symmetry": "Ag", "relative_intensity": null, "raman_active": true, "kinetic_energy": "O 95%", "motion": "stretches Bi–O"}, {"frequency_cm-1": 420, "symmetry": "Au (∥ b)", "relative_intensity": 2, "raman_active": false, "kinetic_energy": "O 94%", "motion": "stretches Bi–O"}, {"frequency_cm-1": 431, "symmetry": "Bg", "relative_intensity": null, "raman_active": true, "kinetic_energy": "O 96%", "motion": "stretches Bi–O"}, {"frequency_cm-1": 432, "symmetry": "Bu (⊥ b)", "relative_intensity": 24, "raman_active": false, "kinetic_energy": "O 95%", "motion": "stretches Bi–O"}, {"frequency_cm-1": 435, "symmetry": "Ag", "relative_intensity": null, "raman_active": true, "kinetic_energy": "O 96%", "motion": "stretches Bi–O"}, {"frequency_cm-1": 439, "symmetry": "Au (∥ b)", "relative_intensity": 0, "raman_active": false, "kinetic_energy": "O 95%", "motion": "stretches Bi–O"}, {"frequency_cm-1": 455, "symmetry": "Ag", "relative_intensity": null, "raman_active": true, "kinetic_energy": "O 97%", "motion": "stretches Bi–O"}, {"frequency_cm-1": 469, "symmetry": "Bu (⊥ b)", "relative_intensity": 8, "raman_active": false, "kinetic_energy": "O 98%", "motion": "stretches Bi–O"}, {"frequency_cm-1": 470, "symmetry": "Au (∥ b)", "relative_intensity": 2, "raman_active": false, "kinetic_energy": "O 96%", "motion": "stretches Bi–O"}, {"frequency_cm-1": 473, "symmetry": "Bg", "relative_intensity": null, "raman_active": true, "kinetic_energy": "O 97%", "motion": "stretches Bi–O"}, {"frequency_cm-1": 477, "symmetry": "Ag", "relative_intensity": null, "raman_active": true, "kinetic_energy": "O 98%", "motion": "stretches Bi–O"}, {"frequency_cm-1": 478, "symmetry": "Bu (⊥ b)", "relative_intensity": 2, "raman_active": false, "kinetic_energy": "O 96%", "motion": "stretches Bi–O"}, {"frequency_cm-1": 488, "symmetry": "Au (∥ b)", "relative_intensity": 1, "raman_active": false, "kinetic_energy": "O 96%", "motion": "stretches Bi–O"}, {"frequency_cm-1": 491, "symmetry": "Bg", "relative_intensity": null, "raman_active": true, "kinetic_energy": "O 96%", "motion": "stretches Bi–O"}, {"frequency_cm-1": 498, "symmetry": "Bg", "relative_intensity": null, "raman_active": true, "kinetic_energy": "O 95%", "motion": "stretches Bi–O"}, {"frequency_cm-1": 500, "symmetry": "Ag", "relative_intensity": null, "raman_active": true, "kinetic_energy": "O 95%", "motion": "stretches Bi–O"}, {"frequency_cm-1": 503, "symmetry": "Au (∥ b)", "relative_intensity": 5, "raman_active": false, "kinetic_energy": "O 95%", "motion": "stretches Bi–O"}, {"frequency_cm-1": 506, "symmetry": "Bu (⊥ b)", "relative_intensity": 51, "raman_active": false, "kinetic_energy": "O 96%", "motion": "stretches Bi–O"}, {"frequency_cm-1": 508, "symmetry": "Bg", "relative_intensity": null, "raman_active": true, "kinetic_energy": "O 94%", "motion": "stretches Bi–O"}, {"frequency_cm-1": 510, "symmetry": "Bu (⊥ b)", "relative_intensity": 38, "raman_active": false, "kinetic_energy": "O 96%", "motion": "stretches Bi–O"}, {"frequency_cm-1": 513, "symmetry": "Au (∥ b)", "relative_intensity": 0, "raman_active": false, "kinetic_energy": "O 97%", "motion": "stretches Bi–O"}, {"frequency_cm-1": 523, "symmetry": "Ag", "relative_intensity": null, "raman_active": true, "kinetic_energy": "O 97%", "motion": "stretches Bi–O"}, {"frequency_cm-1": 525, "symmetry": "Bg", "relative_intensity": null, "raman_active": true, "kinetic_energy": "O 96%", "motion": "stretches Bi–O"}, {"frequency_cm-1": 525, "symmetry": "Bu (⊥ b)", "relative_intensity": 2, "raman_active": false, "kinetic_energy": "O 97%", "motion": "stretches Bi–O"}, {"frequency_cm-1": 527, "symmetry": "Ag", "relative_intensity": null, "raman_active": true, "kinetic_energy": "O 96%", "motion": "stretches Bi–O"}, {"frequency_cm-1": 551, "symmetry": "Bu (⊥ b)", "relative_intensity": 73, "raman_active": false, "kinetic_energy": "O 95%", "motion": "stretches Bi–O"}, {"frequency_cm-1": 561, "symmetry": "Au (∥ b)", "relative_intensity": 21, "raman_active": false, "kinetic_energy": "O 93%", "motion": "stretches Bi–O"}, {"frequency_cm-1": 563, "symmetry": "Au (∥ b)", "relative_intensity": 0, "raman_active": false, "kinetic_energy": "O 96%", "motion": "stretches Bi–O"}, {"frequency_cm-1": 569, "symmetry": "Ag", "relative_intensity": null, "raman_active": true, "kinetic_energy": "O 95%", "motion": "stretches Bi–O"}, {"frequency_cm-1": 571, "symmetry": "Bg", "relative_intensity": null, "raman_active": true, "kinetic_energy": "O 95%", "motion": "stretches Bi–O"}, {"frequency_cm-1": 592, "symmetry": "Bu (⊥ b)", "relative_intensity": 16, "raman_active": false, "kinetic_energy": "O 95%", "motion": "stretches Bi–O"}, {"frequency_cm-1": 596, "symmetry": "Au (∥ b)", "relative_intensity": 91, "raman_active": false, "kinetic_energy": "O 95%", "motion": "stretches Bi–O"}, {"frequency_cm-1": 599, "symmetry": "Ag", "relative_intensity": null, "raman_active": true, "kinetic_energy": "O 96%", "motion": "stretches Bi–O"}, {"frequency_cm-1": 605, "symmetry": "Bg", "relative_intensity": null, "raman_active": true, "kinetic_energy": "O 96%", "motion": "stretches Bi–O"}, {"frequency_cm-1": 612, "symmetry": "Bu (⊥ b)", "relative_intensity": 2, "raman_active": false, "kinetic_energy": "O 96%", "motion": "stretches Bi–O"}, {"frequency_cm-1": 616, "symmetry": "Au (∥ b)", "relative_intensity": 0, "raman_active": false, "kinetic_energy": "O 96%", "motion": "stretches Bi–O"}, {"frequency_cm-1": 619, "symmetry": "Bg", "relative_intensity": null, "raman_active": true, "kinetic_energy": "O 96%", "motion": "stretches Bi–O"}, {"frequency_cm-1": 622, "symmetry": "Ag", "relative_intensity": null, "raman_active": true, "kinetic_energy": "O 96%", "motion": "stretches Bi–O"}, {"frequency_cm-1": 624, "symmetry": "Bu (⊥ b)", "relative_intensity": 13, "raman_active": false, "kinetic_energy": "O 96%", "motion": "stretches Bi–O"}, {"frequency_cm-1": 635, "symmetry": "Au (∥ b)", "relative_intensity": 1, "raman_active": false, "kinetic_energy": "O 95%", "motion": "stretches Bi–O"}, {"frequency_cm-1": 649, "symmetry": "Ag", "relative_intensity": null, "raman_active": true, "kinetic_energy": "O 95%", "motion": "stretches Bi–O"}, {"frequency_cm-1": 653, "symmetry": "Bg", "relative_intensity": null, "raman_active": true, "kinetic_energy": "O 95%", "motion": "stretches Bi–O"}]}, "ground_state": {"method": "r²SCAN", "program": "dft", "energy_above_hull_meV_per_atom": 0, "magnetic_order": "none"}, "notes_on_the_results": {"notes": ["The second strongest line, at 596 cm⁻¹, is 91% as strong as the strongest, so a small error could make them change places.", "The Born charges, as means over directions and each element's atoms, are 2.49 for Ca, 3.40 for Bi and −2.32 for O. A line's dipole needn't follow from the mean Born charges, since their principal values run from 2.09 to 5.20 for Bi and from −4.74 to −1.18 for O.", "The remaining notes are on the crystal's structure and ground state.", "Learned potentials relaxed some other structures of this formula and put them higher, and DFT didn't calculate them, so one may still be lower.", "The ground state's band edges weren't searched for again with spin–orbit coupling, so its gap with that may be too wide.", "Without spin–orbit coupling, a wide gap in r²SCAN of an oxide of Bi is typically within about 10% of the measured edge of absorption."]}, "run_times": {"this_property": ["r²SCAN DFPT Γ-point phonons, permittivity and Born charges with their ground state (56 atoms, 12 k-points, further k-points of its own for the field's response): 6.2 min on 16 vCPUs (AMD EPYC)."]}}